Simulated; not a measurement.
{"formula": "C6H8Cl2CuN2", "space_group": "C2/m", "property": "refractive index and optical absorption", "method": {"name": "r²SCAN+rVV10 by independent particles, moved to HSE06's gap, without excitons, local fields, phonons or spin–orbit coupling", "program": "dft", "known_error": "We have no test on magnets, and in our tests on 54 other crystals with direct gaps over 1.2 eV, it missed the refractive index measured below the gap by 3% on average."}, "notes": ["The onsets share the error of HSE06's gap. In our tests on 44 magnetic insulators of 3d metals, HSE06 missed the measured gap, mostly an edge of absorption, by 0.7 eV on average, and was usually too wide.", "The remaining notes are on the crystal's structure and ground state.", "r²SCAN binds monovalent Cu in halides too weakly against divalent Cu and the metal, by 0.3 to 0.5 eV for each Cu atom in our tests against measurement. So it makes the real CuCl, CuBr and CuI unstable, and halides with less Cu too stable.", "Without a U, the gap in r²SCAN+rVV10 of a compound with moments on an open d shell can be several times too narrow.", "r²SCAN+rVV10 can choose the wrong magnetic order, or give one to a crystal that really has none."], "caution": "Some of these results are doubtful; see the notes after them.", "values": {"refractive_index_at_long_wavelengths": 1.81, "electronic_permittivity": 3.27, "refractive_index_at_589_nm": 1.85, "refractive_index_at_589_nm_by_polarisation": {"at 26° from c": 1.74, "at 42° from a": 1.9, "along b": 1.92}, "birefringence_at_long_wavelengths": 0.156, "birefringence_at_589_nm": 0.175, "abbe_number": 22, "onset_of_direct_absorption_at_1_per_μm_eV": 3.34, "onset_above_band_gap_eV": 0.04, "onset_of_direct_absorption_at_10_per_μm_eV": 3.35, "direct_absorption_at_589_nm_per_μm": 0, "efficiency_of_an_ideal_solar_cell_0.5_μm_thick_by_direct_absorption_percent": 1.0}, "structure": {"cell": {"a": 12.538, "b": 6.845, "c": 9.427, "beta": 105.69}, "sites": [["N", "8j", 0.0409, 0.2014, 0.3242], ["H", "8j", 0.0647, 0.3584, 0.919], ["H", "8j", 0.1199, 0.1441, 1.0138], ["H", "8j", 0.1662, 0.1813, 0.5196], ["H", "8j", 0.1804, 0.2439, 0.8814], ["Cu", "4i", 0.4574, 0, 0.6646], ["C", "8j", 0.027, 0.1031, 0.7875], ["C", "8j", 0.1019, 0.2178, 0.9077], ["C", "8j", 0.1108, 0.1007, 0.4312], ["Cl", "4i", 0.3134, 0, 0.7646], ["Cl", "4i", 0.3688, 0, 0.3742]], "relaxed_in": "r²SCAN+rVV10", "starting_structure": "a measured one from the Crystallography Open Database"}, "ground_state": {"method": "r²SCAN+rVV10", "program": "dft", "energy_above_hull_meV_per_atom": 241, "magnetic_order": "antiferromagnetic"}, "notes_on_the_results": {"notes": ["Every transition is moved up by 1.85 eV, which makes the least direct gap 3.34 eV, as in HSE06. The band gap in HSE06 is 3.30 eV, and without phonons nothing is absorbed between the two.", "The transition across r²SCAN+rVV10's least direct gap is forbidden or nearly so: its Kane energy 2|p|²/m is under 0.01 eV. The first transition at that point whose mean Kane energy is 1 eV or more lies 2.39 eV higher. But absorption is strong just above that gap, so the transition across the least direct gap doesn't describe the edge.", "Some polarisation reaches 1 per μm at 3.34 eV, and each has done so by 3.64 eV. But they don't all reach it at once until 4.19 eV.", "Up to 10 eV, the mean ε₂, smoothed, has peaks of 1.3 at 4.7 eV, 4.2 at 5.8 eV, 3.0 at 7.0 eV and 3.0 at 9.6 eV.", "The shift exceeds the gap that it corrects, so the strength of the absorption near the edge is uncertain. Where that absorption is strong, the index is uncertain too, even at long wavelengths. In a magnet one shift for all transitions is crude, and those within an ion's own shell, which colour many such crystals, are missing. Local fields would lower the index and the absorption most for light polarised perpendicular to its chains."]}, "run_times": {"this_property": ["HSE06 single point with band energies (76 atoms, 12 k-points, bands at 8 k-points, spin-polarised): 2.3 min on 32 vCPUs (AMD EPYC).", "r²SCAN+rVV10 single point with independent-particle optics, 2 runs (76 atoms, 64 k-points, spin-polarised): 5.1 min (1 k-point for the optics, 91 empty bands) and 78 min (186 empty bands) on 16 vCPUs (AMD EPYC).", "Together these used 23 vCPU-hours."]}}